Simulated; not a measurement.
{"formula": "Sr5CaO6", "space_group": "C2/m", "property": "shifts of the vibrations at Γ with pressure", "method": {"name": "harmonic modes at Γ, from force constants by perturbation theory in r²SCAN, in cells with 2% less and more volume, with the shape and atoms relaxed", "program": "The DFT code, with our own scripts for the modes and their slopes", "known_error": "In our tests on 14 insulators without moments, half of 62 measured slopes, all under 10 cm⁻¹ per GPa, were met within 0.4, and nine in ten within 1.1."}, "notes": ["A Grüneisen parameter is −d ln ν/d ln V, and a slope is that times the frequency over the bulk modulus, both at zero pressure and 0 K.", "In our tests, two codes' Grüneisen parameters differed by up to 0.15 for lines above 170 cm⁻¹, and mostly by up to 0.4 for those from 90 to 150, and none under 90 was compared. For a line near 90 cm⁻¹ that pressure softens fast, they were −5.9 and −4.4.", "Polar modes are taken at their transverse frequencies.", "The cell's angles change too, so the axes' changes needn't add up to the volume's.", "The remaining notes are on the crystal's structure and ground state.", "The gap in r²SCAN is typically 20 to 30% too narrow, by our tests."], "structure": {"cell": {"a": 6.251, "b": 10.829, "c": 6.247, "beta": 109.48}, "sites": [["Sr", "2a", 0, 0, 0], ["Sr", "4g", 0, 0.3349, 0], ["Sr", "4h", 0, 0.1669, 0.5], ["Ca", "2d", 0, 0.5, 0.5], ["O", "4i", 0.2581, 0, 0.744], ["O", "8j", 0.2436, 0.3383, 0.7456]], "relaxed_in": "r²SCAN", "starting_structure": "a calculated one from the Alexandria database"}, "values": {"highest_mode_slope_cm-1_per_GPa": 5.2, "highest_mode_gruneisen_parameter": 1.13, "least_gruneisen_parameter_of_modes_from_50_cm-1": 1.02, "modes": [{"frequency_cm-1": 113, "symmetry": "Bu", "allowed_in": "infrared", "gruneisen_parameter": 2.1, "slope_cm-1_per_GPa": 2.5, "kinetic_energy_and_motion": "Sr 94%"}, {"frequency_cm-1": 113, "symmetry": "Au", "allowed_in": "infrared", "gruneisen_parameter": 2.1, "slope_cm-1_per_GPa": 2.5, "kinetic_energy_and_motion": "Sr 94%"}, {"frequency_cm-1": 121, "symmetry": "Bg", "allowed_in": "Raman", "gruneisen_parameter": 1.7, "slope_cm-1_per_GPa": 2.1, "kinetic_energy_and_motion": "Sr 100%"}, {"frequency_cm-1": 127, "symmetry": "Bu", "allowed_in": "infrared", "gruneisen_parameter": 1.6, "slope_cm-1_per_GPa": 2.1, "kinetic_energy_and_motion": "Sr 92%"}, {"frequency_cm-1": 133, "symmetry": "Bg", "allowed_in": "Raman", "gruneisen_parameter": 1.5, "slope_cm-1_per_GPa": 2.1, "kinetic_energy_and_motion": "Sr 100%"}, {"frequency_cm-1": 143, "symmetry": "Bu", "allowed_in": "infrared", "gruneisen_parameter": 2.0, "slope_cm-1_per_GPa": 3.0, "kinetic_energy_and_motion": "Sr 71%, Ca 28%"}, {"frequency_cm-1": 156, "symmetry": "Ag", "allowed_in": "Raman", "gruneisen_parameter": 1.3, "slope_cm-1_per_GPa": 2.1, "kinetic_energy_and_motion": "Sr 100%"}, {"frequency_cm-1": 168, "symmetry": "Au", "allowed_in": "infrared", "gruneisen_parameter": 2.0, "slope_cm-1_per_GPa": 3.4, "kinetic_energy_and_motion": "Sr 84%"}, {"frequency_cm-1": 174, "symmetry": "Bg", "allowed_in": "Raman", "gruneisen_parameter": 1.15, "slope_cm-1_per_GPa": 2.1, "kinetic_energy_and_motion": "Sr 100%"}, {"frequency_cm-1": 181, "symmetry": "Bu", "allowed_in": "infrared", "gruneisen_parameter": 2.89, "slope_cm-1_per_GPa": 5.4, "kinetic_energy_and_motion": "Sr 56%, Ca 30%; stretches Ca–O and Sr–O"}, {"frequency_cm-1": 186, "symmetry": "Ag", "allowed_in": "Raman", "gruneisen_parameter": 1.36, "slope_cm-1_per_GPa": 2.6, "kinetic_energy_and_motion": "Sr 99%"}, {"frequency_cm-1": 194, "symmetry": "Bg", "allowed_in": "Raman", "gruneisen_parameter": 1.28, "slope_cm-1_per_GPa": 2.6, "kinetic_energy_and_motion": "Sr 98%"}, {"frequency_cm-1": 199, "symmetry": "Bu", "allowed_in": "infrared", "gruneisen_parameter": 3.2, "slope_cm-1_per_GPa": 6.6, "kinetic_energy_and_motion": "O 73%, Ca 16%"}, {"frequency_cm-1": 207, "symmetry": "Au", "allowed_in": "infrared", "gruneisen_parameter": 2.87, "slope_cm-1_per_GPa": 6.2, "kinetic_energy_and_motion": "O 76%"}, {"frequency_cm-1": 213, "symmetry": "Bu", "allowed_in": "infrared", "gruneisen_parameter": 2.17, "slope_cm-1_per_GPa": 4.8, "kinetic_energy_and_motion": "O 74%, Sr 26%; stretches Sr–O"}, {"frequency_cm-1": 217, "symmetry": "Au", "allowed_in": "infrared", "gruneisen_parameter": 1.82, "slope_cm-1_per_GPa": 4.1, "kinetic_energy_and_motion": "Ca 55%, Sr 31%"}, {"frequency_cm-1": 224, "symmetry": "Bu", "allowed_in": "infrared", "gruneisen_parameter": 1.91, "slope_cm-1_per_GPa": 4.4, "kinetic_energy_and_motion": "Ca 45%, Sr 37%, O 18%"}, {"frequency_cm-1": 231, "symmetry": "Bg", "allowed_in": "Raman", "gruneisen_parameter": 2.02, "slope_cm-1_per_GPa": 4.8, "kinetic_energy_and_motion": "O 98%"}, {"frequency_cm-1": 246, "symmetry": "Ag", "allowed_in": "Raman", "gruneisen_parameter": 2.0, "slope_cm-1_per_GPa": 5.1, "kinetic_energy_and_motion": "O 99%"}, {"frequency_cm-1": 253, "symmetry": "Bu", "allowed_in": "infrared", "gruneisen_parameter": 1.37, "slope_cm-1_per_GPa": 3.6, "kinetic_energy_and_motion": "Sr 56%, Ca 31%"}, {"frequency_cm-1": 293, "symmetry": "Bg", "allowed_in": "Raman", "gruneisen_parameter": 1.79, "slope_cm-1_per_GPa": 5.4, "kinetic_energy_and_motion": "O 100%; stretches Sr–O"}, {"frequency_cm-1": 296, "symmetry": "Bu", "allowed_in": "infrared", "gruneisen_parameter": 1.79, "slope_cm-1_per_GPa": 5.5, "kinetic_energy_and_motion": "O 98%; stretches Sr–O"}, {"frequency_cm-1": 297, "symmetry": "Ag", "allowed_in": "Raman", "gruneisen_parameter": 1.83, "slope_cm-1_per_GPa": 5.6, "kinetic_energy_and_motion": "O 100%; stretches Sr–O"}, {"frequency_cm-1": 298, "symmetry": "Bg", "allowed_in": "Raman", "gruneisen_parameter": 1.67, "slope_cm-1_per_GPa": 5.2, "kinetic_energy_and_motion": "O 100%; stretches Sr–O"}, {"frequency_cm-1": 298, "symmetry": "Au", "allowed_in": "infrared", "gruneisen_parameter": 1.54, "slope_cm-1_per_GPa": 4.8, "kinetic_energy_and_motion": "O 93%; stretches Sr–O"}, {"frequency_cm-1": 308, "symmetry": "Bu", "allowed_in": "infrared", "gruneisen_parameter": 1.08, "slope_cm-1_per_GPa": 3.5, "kinetic_energy_and_motion": "O 86%; stretches Sr–O"}, {"frequency_cm-1": 310, "symmetry": "Bg", "allowed_in": "Raman", "gruneisen_parameter": 1.43, "slope_cm-1_per_GPa": 4.6, "kinetic_energy_and_motion": "O 100%; stretches Sr–O"}, {"frequency_cm-1": 311, "symmetry": "Bu", "allowed_in": "infrared", "gruneisen_parameter": 1.02, "slope_cm-1_per_GPa": 3.3, "kinetic_energy_and_motion": "O 87%; stretches Sr–O"}, {"frequency_cm-1": 358, "symmetry": "Ag", "allowed_in": "Raman", "gruneisen_parameter": 1.2, "slope_cm-1_per_GPa": 4.5, "kinetic_energy_and_motion": "O 100%"}, {"frequency_cm-1": 373, "symmetry": "Au", "allowed_in": "infrared", "gruneisen_parameter": 1.27, "slope_cm-1_per_GPa": 4.9, "kinetic_energy_and_motion": "O 100%; stretches Sr–O"}, {"frequency_cm-1": 374, "symmetry": "Ag", "allowed_in": "Raman", "gruneisen_parameter": 1.23, "slope_cm-1_per_GPa": 4.8, "kinetic_energy_and_motion": "O 100%; stretches Sr–O"}, {"frequency_cm-1": 375, "symmetry": "Au", "allowed_in": "infrared", "gruneisen_parameter": 1.18, "slope_cm-1_per_GPa": 4.6, "kinetic_energy_and_motion": "O 98%; stretches Sr–O"}, {"frequency_cm-1": 443, "symmetry": "Ag", "allowed_in": "Raman", "gruneisen_parameter": 1.13, "slope_cm-1_per_GPa": 5.2, "kinetic_energy_and_motion": "O 100%; stretches Sr–O"}], "bulk_modulus_GPa": 96, "percent_change_of_axes_for_1_percent_of_volume": {"a": 0.33, "b": 0.34, "c": 0.33}}, "ground_state": {"method": "r²SCAN", "program": "dft", "energy_above_hull_meV_per_atom": 17, "magnetic_order": "none"}, "notes_on_the_results": {"notes": ["A separate calculation of its harmonic spectrum, by frozen waves, found no imaginary mode at its own wavevectors."]}, "run_times": {"this_property": ["r²SCAN relaxation in a fixed cell, 7 runs (12 atoms, 192 k-points): from 11 s to 16 s (both of those: 3 steps) on 16 vCPUs (AMD EPYC), summing to 92 s.", "r²SCAN DFPT Γ-point phonons with their ground state, 3 runs (12 atoms, 60 k-points): 18 to 21 s each on 16 vCPUs (AMD EPYC), summing to 57 s.", "Together these used 40 vCPU-minutes."]}}